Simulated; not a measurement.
{"material": "amorphous As₆Se₈₇Te₇", "family": "infrared chalcogenide glasses", "design": {"base": "Se", "second": "Te", "second_percent": 7, "third": "As", "third_percent": 6, "fourth": null, "fourth_percent": 0}, "nominal_atomic_percent": {"As": 6.0, "Se": 87.0, "Te": 7.0}, "method": "One cell of this glass, which learned potentials quenched from the melt and DFT then relaxed. One cell's values scatter about the glass's. The melts were cooled under a load, which was chosen to bring six trial glasses near their measured densities. So fast a quench leaves more disorder than a real glass has, and the composition may really crystallise or unmix. VASP then calculated the cells in r²SCAN+rVV10 at one k-point, without spin. A cell counts as relaxed if no force is over 0.15 eV/Å. A learned potential proposes how the ions follow a strain or a field, and directions in which it slides are pinned. That can leave one cell's modulus a fifth too high. The moduli are Voigt's averages, an upper bound. Neighbours are counted within 0.4 Å of the sum of their covalent radii but not across four-membered rings, and their means are over the atoms. The mean bond length averages each kind of bond's median. The formation energy is from the elements' crystals and molecules, whose runs had their own cutoff and k-meshes, with no correction. The electrons' responses are plain r²SCAN's. The spectrum is of independent electrons on a finer mesh, with the empty bands raised by HSE06's shift. Tauc's line is fitted where α is 100,000 to 400,000 per cm. The index is at 1550 nm, from that spectrum alone. The index leaves out the defects' absorption, below the Tauc gap or under 0.25 eV in r²SCAN. A nearly gapless cell's index can be a fifth from the others'.", "check_against_measurements": {"summary": "Against measurements on chalcogenide films and glasses, this method's mean error, and its root-mean-square error in a change, were: density 3% low and 4% (32 cases, and 1 with no value); Young's modulus 14% low and 20% (32 cases); index 7% high and 11% (18 cases); dielectric constant κ 4% high and 24% (8 cases, and 2 with no value); Tauc gap 22% low and 29% (27 cases). Over amorphous materials of all sorts, they were 1% high and 2% for 50 bond lengths, and 1% high and 13% for 53 coordination numbers. Between like materials the Tauc gap did no better than predicting no change. There were too few cases to judge dielectric constant κ. No formation energy or thermal conductivity was compared.", "properties": {"density": {"bar": "met", "least_change_taken_as_resolved": "10%"}, "Young's modulus": {"bar": "missed, with an error in a change of 20%, against a bar of 13% and 44% for predicting no change", "least_change_taken_as_resolved": "22%"}, "refractive index": {"bar": "missed, with an error in a change of 11%, against a bar of 3.5% and 22% for predicting no change", "least_change_taken_as_resolved": "13%"}, "mean bond length": {"bar": "missed, with an error in a change of 2.7% among films, against a bar of 2% and 22% for predicting no change", "least_change_taken_as_resolved": "4%"}, "mean coordination number": {"bar": "missed, with an error in a change of 13% (15% among films), against a bar of 10% and 69% for predicting no change", "least_change_taken_as_resolved": "17%"}}, "failed": {"Tauc gap, between like materials": "an error in a change of 29%, against a bar of 9% and 24% for predicting no change"}}, "atoms_in_the_cell": {"As": 6, "Se": 87, "Te": 7}, "density_g_per_cm3": 4.266, "mean_coordination": 2.08, "mean_bond_length_angstrom": 2.397, "formation_energy_ev_per_atom": 0.072, "failures": ["It gave no elastic constants. They came out unstable, which this method's noise can cause."], "structure_from_the_learned_potential": {"cubic_cell_side_angstrom": 14.585, "positions_angstrom": {"As": [[10.315, 6.696, 11.453], [0.621, 1.556, 5.026], [2.845, 5.183, 9.562], [6.71, 0.781, 3.981], [13.616, 2.448, 13.457], [1.229, 7.069, 7.195]], "Se": [[13.406, 6.025, 2.681], [5.929, 7.112, 13.263], [14.574, 9.778, 2.159], [9.723, 13.748, 13.016], [6.033, 7.565, 3.02], [14.323, 5.234, 6.773], [10.813, 9.653, 14.22], [4.731, 11.882, 11.357], [0.865, 11.331, 7.976], [10.05, 2.358, 5.336], [12.142, 12.76, 10.658], [8.537, 0.549, 14.459], [12.689, 13.268, 3.348], [1.958, 2.226, 6.874], [6.319, 8.843, 10.235], [11.009, 8.878, 1.828], [12.648, 8.229, 5.407], [5.547, 7.207, 8.741], [8.515, 9.169, 9.449], [14.396, 11.741, 13.566], [8.121, 12.302, 12.064], [2.98, 10.424, 10.824], [5.44, 14.365, 13.902], [12.218, 0.994, 6.959], [8.716, 13.641, 1.87], [13.924, 9.579, 8.576], [5.263, 13.185, 9.48], [1.274, 11.075, 0.689], [13.333, 13.692, 14.323], [10.004, 11.122, 4.979], [14.068, 14.303, 6.138], [8.696, 8.964, 13.517], [3.111, 14.154, 13.627], [2.492, 9.688, 5.055], [8.079, 10.041, 5.844], [6.452, 9.838, 2.387], [11.942, 8.37, 10.834], [6.48, 13.419, 2.56], [8.05, 5.499, 5.958], [4.538, 3.888, 13.879], [11.701, 2.141, 0.329], [1.902, 0.237, 8.215], [5.396, 5.677, 0.506], [4.264, 10.359, 1.85], [2.516, 8.359, 13.891], [8.496, 2.516, 10.016], [1.297, 11.954, 10.173], [10.36, 13.849, 9.621], [6.491, 3.773, 10.01], [2.965, 5.377, 7.134], [14.509, 6.028, 11.77], [10.128, 3.801, 8.917], [2.168, 0.033, 4.004], [12.203, 6.27, 6.691], [5.485, 8.252, 6.674], [1.602, 7.252, 9.615], [13.743, 14.53, 10.728], [9.575, 11.195, 2.725], [8.113, 3.534, 4.695], [5.051, 3.985, 3.385], [12.453, 1.783, 11.434], [6.694, 11.886, 6.117], [0.941, 14.493, 1.986], [2.169, 1.203, 0.474], [3.382, 11.459, 3.724], [5.97, 3.653, 7.707], [11.41, 4.617, 10.713], [3.605, 9.698, 7.078], [9.307, 6.94, 4.531], [5.966, 1.175, 12.046], [8.094, 6.615, 2.554], [12.772, 2.104, 2.47], [5.051, 0.41, 5.694], [6.667, 3.082, 13.17], [7.406, 10.909, 13.811], [3.792, 7.214, 12.301], [10.723, 13.814, 7.305], [5.481, 1.991, 2.273], [9.265, 6.98, 9.31], [13.66, 8.124, 12.416], [3.458, 1.016, 9.766], [12.137, 9.793, 7.12], [2.653, 4.035, 3.475], [0.91, 3.746, 9.92], [13.093, 4.807, 13.378], [7.284, 12.586, 8.301], [11.754, 12.727, 1.284]], "Te": [[11.425, 6.388, 1.206], [6.615, 1.087, 7.574], [2.255, 6.527, 3.248], [1.976, 2.124, 11.563], [11.86, 3.862, 4.052], [13.978, 11.164, 4.219], [1.047, 6.675, 0.74]]}}, "structure_relaxed_by_dft": {"cubic_cell_side_angstrom": 14.731, "positions_angstrom": {"As": [[10.319, 7.012, 10.564], [0.395, 0.794, 5.14], [2.783, 5.112, 9.736], [6.45, 0.976, 4.272], [13.438, 2.701, 13.524], [1.184, 7.309, 7.487]], "Se": [[13.12, 6.063, 1.835], [6.077, 7.145, 14.068], [14.557, 9.972, 1.924], [9.826, 13.807, 13.443], [6.317, 7.539, 3.83], [14.305, 5.725, 6.862], [11.32, 9.638, 14.69], [5.393, 11.707, 11.36], [1.161, 11.958, 8.762], [10.604, 1.859, 4.88], [12.12, 13.082, 10.699], [8.549, 0.394, 0.163], [12.623, 13.298, 3.484], [1.229, 2.059, 6.979], [6.612, 8.217, 10.748], [11.034, 8.944, 2.171], [13.362, 9.013, 5.342], [5.456, 7.078, 8.915], [8.098, 9.565, 9.606], [14.144, 11.766, 13.492], [8.352, 12.315, 12.374], [3.778, 10.087, 10.809], [5.308, 14.522, 14.041], [11.775, 1.077, 6.716], [8.636, 13.996, 2.265], [14.32, 10.097, 8.803], [5.425, 13.231, 9.604], [1.079, 10.911, 0.184], [13.432, 13.752, 14.508], [10.161, 11.465, 4.824], [14.552, 13.499, 6.235], [9.356, 8.901, 13.628], [2.991, 14.438, 13.573], [2.497, 9.713, 5.409], [8.5, 10.306, 6.087], [6.508, 9.695, 2.856], [12.02, 8.736, 10.468], [6.386, 13.738, 2.863], [9.282, 5.389, 6.006], [4.404, 3.97, 14.501], [11.978, 1.867, 0.481], [2.027, 0.253, 8.362], [5.21, 5.676, 1.085], [4.306, 10.123, 2.156], [2.634, 8.207, 13.636], [8.625, 2.836, 10.511], [1.825, 11.423, 10.955], [10.285, 14.069, 9.634], [6.472, 3.941, 10.332], [2.728, 5.427, 7.342], [14.545, 6.392, 11.406], [9.871, 3.784, 8.792], [2.478, 0.273, 3.972], [12.4, 7.033, 6.24], [5.5, 8.645, 7.249], [1.648, 7.34, 10.078], [13.721, 0.088, 10.633], [9.637, 10.827, 2.656], [8.7, 3.23, 5.363], [4.574, 4.125, 3.881], [12.455, 1.895, 11.47], [6.748, 11.839, 6.153], [1.364, 14.215, 2.062], [1.873, 1.094, 0.375], [3.421, 11.346, 3.926], [6.048, 3.847, 8.033], [11.581, 5.241, 9.506], [3.542, 10.029, 7.476], [9.85, 6.588, 4.029], [5.975, 1.399, 12.434], [7.905, 6.235, 2.733], [13.523, 2.194, 2.257], [4.868, 0.54, 6.053], [6.56, 3.226, 13.735], [7.86, 10.671, 13.982], [4.314, 6.9, 12.599], [10.67, 13.804, 7.343], [5.232, 2.253, 2.616], [9.521, 8.011, 8.536], [13.526, 8.335, 12.234], [3.495, 1.297, 9.829], [12.812, 10.502, 7.103], [2.198, 4.29, 3.633], [0.81, 3.776, 10.058], [12.295, 4.823, 12.913], [7.307, 12.899, 8.21], [11.847, 12.859, 1.354]], "Te": [[11.14, 5.681, 0.236], [6.493, 1.25, 7.868], [1.752, 6.653, 2.809], [1.951, 2.158, 11.716], [12.558, 4.176, 3.497], [14.695, 11.754, 3.934], [1.096, 6.544, 0.087]]}}, "run_times": ["melt and quench on a learned NEP in LAMMPS, and an anneal on PET-MAD-S 1.6, 6 runs (100 atoms): 820 to 1,856 s each on 4 vCPUs (AMD EPYC).", "r²SCAN+rVV10 relaxation in VASP, 6 runs (100 atoms): 919 to 2,633 s each on 16 vCPUs (AMD EPYC, Intel Xeon).", "r²SCAN response to a field in VASP, 3 runs (100 atoms): 1,684 to 4,826 s each on 16 vCPUs (AMD EPYC).", "r²SCAN+rVV10 force constants in VASP, 3 runs (100 atoms): 561 to 683 s each on 16 vCPUs (AMD EPYC, Intel Xeon).", "r²SCAN+rVV10 elastic constants in VASP, 5 runs (100 atoms): 1,098 to 1,477 s each on 16 vCPUs (AMD EPYC, Intel Xeon).", "HSE06 levels in VASP, 4 runs (100 atoms): 206 to 765 s each on 16 vCPUs (AMD EPYC).", "r²SCAN optical spectrum in VASP, 4 runs (100 atoms): 385 to 1,352 s each on 16 vCPUs (AMD EPYC, Intel Xeon).", "r²SCAN response to a field in VASP, with no result: 164 s on 16 vCPUs (AMD EPYC).", "r²SCAN+rVV10 elastic constants in VASP, with no result: 1,320 s on 16 vCPUs (AMD EPYC)."]}